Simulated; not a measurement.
{"formula": "AgPd(BF4)F2", "space_group": "P1", "property": "Bader charges", "method": {"name": "r²SCAN, with Bader's analysis of the density", "program": "our DFT code", "known_error": "In our tests on over 100 crystals, our DFT code's and VASP's mean charges of an element differed by 0.01 e in the median, and by about 0.3 e at most, in perchlorates, where our DFT code's match a calculation with all the electrons."}, "notes": ["Sites are numbered by element in the order of the structure's list, and are given only where an element's atoms differ by 0.05 e or more.", "A Bader charge is not an oxidation state: in a salt it's usually smaller, and in an alloy it also counts how the atoms share the space.", "Our own script averages the atoms' charges, and gives any maximum of the density on a bond between two like atoms of a non-metal or metalloid to those atoms.", "The remaining notes are on the crystal's structure and ground state.", "r²SCAN puts Cu's and Ag's filled d levels too high, so such a compound's gap is typically 1 to 2 eV too narrow, and can close."], "caution": "The crystal's structure or ground state is in some doubt; see the notes after the results.", "structure": {"cell": {"a": 4.381, "b": 4.688, "c": 6.905, "alpha": 87.29, "beta": 93.88, "gamma": 62.57}, "sites": [["Ag", "1a", 0, 0, 0], ["Pd", "1a", 0.5216, 0.1862, 0.3674], ["B", "1a", 0.6114, 0.6376, 0.6684], ["F", "1a", 0.2911, 0.8896, 0.6847], ["F", "1a", 0.2825, 0.6218, 0.2553], ["F", "1a", 0.4837, 0.0568, 0.1065], ["F", "1a", 0.5786, 0.3498, 0.6366], ["F", "1a", 0.7556, 0.7083, 0.5055], ["F", "1a", 0.8362, 0.5664, 0.8345]], "relaxed_in": "r²SCAN", "starting_structure": "a calculated one from the Alexandria database"}, "values": {"mean_charges_e": {"Ag": 0.87, "Pd": 1.11, "B": 2.52, "F": -0.75}, "charges_of_unlike_sites_e": {"F1": -0.85, "F2": -0.61, "F3": -0.62, "F4": -0.79, "F5": -0.8, "F6": -0.84}, "mean_basin_volumes_Å3": {"Ag": 20.3, "Pd": 19.5, "B": 1.0, "F": 14.0}}, "ground_state": {"method": "r²SCAN", "program": "our DFT code", "energy_above_hull_meV_per_atom": 115, "magnetic_order": "none"}, "notes_on_the_results": {"notes": ["The remaining notes are on the crystal's structure and ground state.", "The crystal's relaxation moved far from the starting structure."]}, "run_times": {"this_property": ["Our DFT code, r²SCAN single point with Bader charges (9 atoms, 336 k-points): 13 s on 16 vCPUs (AMD EPYC)."]}}